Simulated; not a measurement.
{"formula": "La3MgPt", "space_group": "C2/m", "property": "optical response and colour of a metal", "method": {"name": "r²SCAN", "program": "dft", "known_error": "In our tests on 21 metals, its reflectance near 633 nm missed the measured one by 4 percentage points in the median, but by 19 to 28 in copper, TiN and AuAl₂, and in an earlier test by 38 in VN."}, "notes": ["The spectrum is that of independent particles, without local fields or spin–orbit coupling. The free electrons' damping isn't calculated, but taken as 0.1 eV. The transitions between bands are smeared by 0.1 eV, and their lifetimes, which would smooth peaks and dips, are left out.", "A reflectance is a flat surface's at normal incidence, and the colour is that of its mirror reflection in daylight. They and ε are means over polarisations. The film is free-standing and has that mean ε, and the sunlight is AM1.5G. The sphere is far smaller than the wavelength, and a value for a range is a mean over photon energy.", "r²SCAN misplaces the f levels of La, so the transitions from or to them are unreliable.", "The lowest plasmon is taken as the first energy at which ε₁ rises through zero with an ε₂ under 2, or under 5 if that zero is sharp. The strongest peak of energy loss can lie far higher. Over 8 eV ε₁ often grazes zero, so the plasmon can be many eV wide, and another zero could have counted. Its energy hasn't been tested against measurement."], "values": {"unscreened_plasma_energy_of_free_electrons_eV": 2.44, "least_unscreened_plasma_energy_over_polarisations_eV": 2.28, "polarisation_of_plasmon_and_onset": "in the direction in which the crystal conducts best", "lowest_plasmon_eV": 11.08, "interband_onset_eV": null, "reflectance_percent": {"450 nm": 56, "550 nm": 61, "633 nm": 66, "650 nm": 66}, "permittivity_at_633_nm": {"ε1": -11, "ε2": 18}, "interband_ε2": {"0.5 eV": 72, "0.75 eV": 51, "1 eV": 43, "1.25 eV": 35, "1.5 eV": 28, "2 eV": 16, "3 eV": 6.8, "5 eV": 6.2}, "plasmonic_quality_−ε1/ε2_at_633_nm": 0.61, "colour_CIELAB": {"L*": 83, "a*": 1, "b*": 6, "C*": 6}, "sunlight_absorbed_by_an_opaque_piece_percent": 37, "daylight_through_a_10_nm_film_percent": 30, "width_of_hyperbolic_range_eV": 0.0, "absorption_of_a_small_sphere_in_water_um2_per_um3": {"400 to 700 nm": 25, "700 to 1350 nm": 4.5}, "mean_interband_ε2_from_800_to_2500_nm": 44}, "structure": {"cell": {"a": 10.319, "b": 7.244, "c": 9.534, "beta": 120.95}, "sites": [["La", "4i", 0.0827, 0, 0.7625], ["La", "4i", 0.2968, 0, 0.1953], ["La", "4i", 0.2974, 0, 0.5877], ["Mg", "4g", 0, 0.3003, 0], ["Pt", "4h", 0, 0.2831, 0.5]], "relaxed_in": "r²SCAN", "starting_structure": "a calculated one from the Alexandria database"}, "ground_state": {"method": "r²SCAN", "program": "dft", "energy_above_hull_meV_per_atom": 70, "magnetic_order": "none"}, "notes_on_the_results": {"notes": ["The free electrons' plasma energy is 2.44 eV (2.6 along b, 2.5 at 18° from c and 2.3 at 13° from a). The plasmon is given for light polarised in the direction in which the crystal conducts best. With the transitions between bands, the lowest plasmon lies at 11.08 eV, where that polarisation's ε₁ rises through zero and ε₂, with the free electrons' part, is 0.62.", "Up to 8 eV, the mean ε₂ of the transitions between bands has a local peak of 8.3 at 4.1 eV. For light polarised in the direction in which the crystal conducts best, the ε₂ of the transitions between bands is already over 1 at 0.3 eV, the lowest energy that is looked at, so no onset is given. A clear window, in which it stays under 1 just above the plasmon, is looked for only where the plasmon lies under 5 eV.", "At 633 nm, depending on the polarisation, the reflectance runs from 64 to 67%, a contrast of 3 points.", "The absorption of a small sphere of it in water has no strong, clear peak between 0.5 and 5 eV, but rises to 79 μm² per μm³ by 5 eV. The sphere's plasmon needs ε₁ near −3.5 and a small ε₂.", "From 3.34 eV to 4.02 eV, ε₁ is negative for one polarisation and positive for another, and that is the widest of several such stretches. But to count as hyperbolic it has to be larger in size than ε₂ in both, and no such range is 0.05 eV wide. Within that stretch it comes nearest at 3.64 eV, where ε is −1.1 + 6.7i along b and 1.1 + 8.1i at 24° from c."]}, "run_times": {"this_property": ["r²SCAN single point with independent-particle optics (10 atoms, 192 k-points, 48-point k-mesh for the optics, 227 bands, k·p interpolation between the k-points): 64 s on 16 vCPUs (AMD EPYC)."]}}